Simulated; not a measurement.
{"formula": "Na2MnInSe4", "space_group": "P2/m", "property": "plasma frequency and Fermi velocity", "method": {"name": "r²SCAN", "program": "The DFT code and BoltzTraP2 26.3.1", "known_error": "In our tests on 28 metals, its plasma frequencies missed the measured ones by 13% in the median and were mostly too high, most of all in the magnets Fe and FeSn, at 1.7 and 2.6 times the measured."}, "notes": ["BoltzTraP2 interpolated the bands from 2259 irreducible k-points. The sums over the Fermi surface are at 300 K, without spin–orbit coupling. The plasma frequency is Drude's, unscreened. All electrons are taken to have one mean free path λ, which isn't calculated. Correlations that make electrons heavier are left out.", "These are the figures of the magnetic order that is given, and can change much with that order.", "The remaining notes are on the crystal's structure and ground state.", "Without a U, r²SCAN can turn an insulating sulfide or selenide with moments into a metal, as r²SCAN did GaV₄S₈ in our tests, though most such metals had no gap in HSE06 either.", "r²SCAN can give a metal moments that are too large, or that the real one lacks, and can choose the wrong order."], "values": {"plasma_frequency_eV": 1.56, "rms_fermi_velocity_1e5_m_per_s": 3.13, "resistivity_times_mean_free_path_1e-16_ohm_m2": 67.4, "lowest_plasma_frequency_eV": 0.93, "highest_plasma_frequency_eV": 1.83, "resistivity_times_mean_free_path_along_best_axis_1e-16_ohm_m2": 51.8, "resistivity_times_mean_free_path_along_worst_axis_1e-16_ohm_m2": 153, "spin_polarisation_of_current_percent": 100}, "structure": {"cell": {"a": 6.721, "b": 3.921, "c": 7.283, "beta": 107.84}, "sites": [["Na", "1a", 0, 0, 0], ["Na", "1e", 0.5, 0.5, 0], ["Mn", "1f", 0, 0.5, 0.5], ["In", "1g", 0.5, 0, 0.5], ["Se", "2m", 0.2292, 0, 0.713], ["Se", "2n", 0.2468, 0.5, 0.2842]], "relaxed_in": "r²SCAN", "starting_structure": "a calculated one from the Alexandria database"}, "ground_state": {"method": "r²SCAN", "program": "dft", "energy_above_hull_meV_per_atom": 17, "magnetic_order": "ferromagnetic"}, "notes_on_the_results": {"notes": ["The plasma frequency is 1.83 eV along b, 1.76 at 9° from the normal to the bc plane and 0.93 at 9° from c, with a root mean square of 1.56.", "The resistivity times λ is 51.8 × 10⁻¹⁶ Ω m² at 4° from the normal to the bc plane, 53.6 along b and 153 at 4° from c, with a harmonic mean of 67.4.", "The mean plasma frequency is 1.56 eV for the majority spin and 0.00 eV for the minority spin, which add in squares. In these sums the two spins have 0.22 and 0.00 states per eV and atom. With one relaxation time, the current's spin polarisation is 100%, in favour of the majority spin."]}, "run_times": {"this_property": ["r²SCAN single point with band energies, 9 runs (8 atoms, 560 k-points, spin-polarised): from 13 s (bands at 113 k-points) to 49 s (bands at 319 k-points) on 16 vCPUs, summing to 3.5 min.", "BoltzTraP2, band interpolation and Boltzmann transport, 4 runs (8 atoms, 3 bands): from 3 s (113 irreducible k-points) to 33 s (2,259 irreducible k-points) on 4 vCPUs (AMD EPYC), summing to 43 s.", "Together these used 58 vCPU-minutes."]}}